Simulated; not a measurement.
{"formula": "BaPdAuAl2", "space_group": "P4/nmm", "property": "plasma frequency and Fermi velocity", "method": {"name": "r²SCAN", "program": "The DFT code and BoltzTraP2 26.3.1", "known_error": "In our tests on 28 metals, its plasma frequencies missed the measured ones by 13% in the median and were mostly too high, most of all in the magnets Fe and FeSn, at 1.7 and 2.6 times the measured."}, "notes": ["BoltzTraP2 interpolated the bands from 234 irreducible k-points. The sums over the Fermi surface are at 300 K, without spin–orbit coupling. The plasma frequency is Drude's, unscreened. All electrons are taken to have one mean free path λ, which isn't calculated. Correlations that make electrons heavier are left out."], "structure": {"origin_choice": 2, "cell": {"a": 4.579, "c": 10.524}, "sites": [["Ba", "2c", 0.25, 0.25, 0.2432], ["Pd", "2a", 0.75, 0.25, 0], ["Au", "2c", 0.25, 0.25, 0.6285], ["Al", "2b", 0.75, 0.25, 0.5], ["Al", "2c", 0.25, 0.25, 0.8945]], "relaxed_in": "r²SCAN", "starting_structure": "a calculated one from the Open Quantum Materials Database"}, "values": {"plasma_frequency_eV": 4.29, "rms_fermi_velocity_1e5_m_per_s": 5.82, "resistivity_times_mean_free_path_1e-16_ohm_m2": 16.3, "lowest_plasma_frequency_eV": 2.93, "highest_plasma_frequency_eV": 4.83, "resistivity_times_mean_free_path_along_best_axis_1e-16_ohm_m2": 12.9, "resistivity_times_mean_free_path_along_worst_axis_1e-16_ohm_m2": 34.9}, "ground_state": {"method": "r²SCAN", "program": "dft", "energy_above_hull_meV_per_atom": 102, "magnetic_order": "none"}, "notes_on_the_results": {"notes": ["The plasma frequency is 4.83 eV in the ab plane and 2.93 along c, with a root mean square of 4.29. On their own k-mesh, these sums have 0.46 states per eV and atom at the Fermi level.", "The resistivity times λ is 12.9 × 10⁻¹⁶ Ω m² in the ab plane and 34.9 along c, with a harmonic mean of 16.3."]}, "run_times": {"this_property": ["r²SCAN single point with band energies (10 atoms, 196 k-points, bands at 42 k-points): 9 s on 4 vCPUs (AMD EPYC).", "r²SCAN single point with band energies, 4 runs (10 atoms, 196 k-points): from 7 s (bands at 105 k-points) to 14 s (bands at 320 k-points) on 16 vCPUs (AMD EPYC), summing to 42 s.", "BoltzTraP2, band interpolation and Boltzmann transport, 3 runs (10 atoms, 8 bands): from 4 s (42 irreducible k-points) to 8 s (234 irreducible k-points) on 4 vCPUs (Intel Xeon), summing to 18 s.", "Together these used 13 vCPU-minutes."]}}